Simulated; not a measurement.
{"formula": "Cu2MgTiS4", "space_group": "I-42m", "property": "point defect", "of": {"defect": "Ti on Mg's site"}, "method": {"name": "HSE06 supercell at one k-point, with the atoms held where r²SCAN left them after a search in PBEsol, and corrected for its size", "program": "VASP 6.6.1, with our DFT code for the band gap and the permittivities, and pydefect 0.10.1 for the correction"}, "notes": ["Charges from +2 to −2 were calculated, in a supercell of 48 atoms whose images lie 10.1 Å apart. There, at one mean-value k-point, away from Γ, VASP relaxed 21 defect structures with PBEsol, and then, with r²SCAN, the best at each charge that the defect held. A relaxation stops, often at its first step in the second functional, once it is predicted to gain under 4 meV more in the first or 8 meV in the second, and that gain is counted. One that runs out of steps may have up to 50 meV left. The size correction (after Kumagai and Oba) uses a static permittivity of 11.0 to 13.0 by axis.", "VASP then ran HSE06 on five of the defect's structures and on the perfect cell, with the atoms held. Those are the states that were stable in r²SCAN or might become so, with any other spin that lay lowest in PBEsol but that neither of the two could hold, and the hybrid hasn't tested any other charge. The valence-band top is the perfect cell's highest level, moved by r²SCAN's step from its k-point to the true top, and the gap of 1.9 eV is HSE06's by our DFT code.", "Each charge's spin was chosen at a k-point that splits degenerate levels, and in PBEsol unless another came close there, so a higher one may be the true one. Only the nearest neighbours are listed, so longer bonds may be left out.", "The remaining notes are on the crystal's structure and ground state.", "r²SCAN puts Cu's and Ag's filled d levels too high, so such a compound's gap is typically 0.6 to 1.1 eV too narrow, and can close."], "caution": "Some of these results are doubtful; see the notes after them.", "structure": {"cell": {"a": 5.466, "c": 10.481}, "sites": [["Cu", "4d", 0, 0.5, 0.25], ["Mg", "2a", 0, 0, 0], ["Ti", "2b", 0, 0, 0.5], ["S", "8i", 0.2373, 0.2373, 0.3694]], "relaxed_in": "r²SCAN", "starting_structure": "a calculated one from the Alexandria database"}, "values": {"host_band_gap_eV": 1.95, "stable_charges": [2, 1, 0, -1], "further_charges_may_be_stable": true, "transition_levels": [{"charges": "+2/+1", "above_valence_band_eV": 0.14, "below_conduction_band_eV": 1.81}, {"charges": "+1/0", "above_valence_band_eV": 1.44, "below_conduction_band_eV": 0.5}, {"charges": "0/-1", "above_valence_band_eV": 1.48, "below_conduction_band_eV": 0.47}]}, "ground_state": {"method": "r²SCAN", "program": "our DFT code", "energy_above_hull_meV_per_atom": 45, "magnetic_order": "none"}, "notes_on_the_results": {"notes": ["A charge of −2 isn't counted, since its last carriers may belong to the host, and stay near the defect only in so small a cell. But it may be a real state of the defect.", "As the Fermi level rises through the gap, the defect's charge seems to go from +2 to +1, then 0, then −1, then −2. (+2/+1) lies 0.14 eV above the valence-band top and 1.81 eV below the conduction-band bottom. (+1/0) lies 1.44 eV above the valence-band top and 0.50 eV below the conduction-band bottom. (0/−1) lies 1.48 eV above the valence-band top and 0.47 eV below the conduction-band bottom. (−1/−2) isn't settled, and came out 1.64 eV above the valence-band top and 0.31 eV below the conduction-band bottom.", "Counting from the valence-band top, the study from r²SCAN's energies, in the same gap, has (+2/+1) at 0.74 eV; (+1/0) at 1.53 eV; (0/−1) at 1.88 eV.", "At a charge of +2, it has 4 S at 2.34 Å, where Mg had 4 S at 2.45 Å. At a charge of +1, with one unpaired electron and 79% of the atoms' spin on one Ti, it has 4 S at 2.39 Å, where Mg had 4 S at 2.45 Å. At a charge of 0, with two unpaired electrons and 73% of the atoms' spin on one Ti, it has 4 S at 2.39 to 2.42 Å, where Mg had 4 S at 2.45 Å. At a charge of −1, with three unpaired electrons and 88% of the atoms' spin on three Ti, it has 4 S at 2.39 Å, where Mg had 4 S at 2.45 Å. At a charge of −2, with four unpaired electrons and 90% of the atoms' spin on four Ti, it has 4 S at 2.39 Å, where Mg had 4 S at 2.45 Å.", "At a charge of −1, HSE06 leaves a force of 0.9 eV/Å, net of any in the perfect cell, on an atom, so that state might gain up to some tenths of an eV by relaxing.", "Where Ti has a partly filled d or f shell, its levels are less sure, since its structures and spins come from semilocal functionals, and a hybrid too can misplace such a shell. That near the valence-band top, and at so high a charge, (+2/+1) may not lie in the gap at all, given the error of the correction for the cell's size.", "The charge 0 is stable by only 0.02 eV, which is within this method's error, so it may not be stable at all."], "on_the_method": {"known_error": "This sort of defect wasn't checked systematically, but donors' levels deeper than 0.1 eV were 0.3 eV from measured ones on average, and anion vacancies' 0.5 eV."}}, "run_times": {"this_property": ["Our DFT code, r²SCAN single point (8 atoms, 75 k-points): 9 s on 4 vCPUs (Intel Xeon).", "Our DFT code, HSE06 single point with band energies (8 atoms, 5×5×5 k-mesh, bands at 4 k-points): 45 s on 16 vCPUs (AMD EPYC).", "Our DFT code, r²SCAN single point with band energies (8 atoms, 147 k-points, bands at 4 k-points): 10 s on 4 vCPUs (Intel Xeon).", "Our DFT code, r²SCAN DFPT Γ-point phonons, permittivity and Born charges with their ground state (8 atoms, 147 k-points, further k-points of its own for the field's response): 55 s on 16 vCPUs (Intel Xeon).", "pydefect, finite-size charge corrections, 24 runs: 2 to 3 s each on 4 vCPUs, summing to 50 s.", "Its runs, timed or not, include those on the perfect crystal, and the semilocal search for the defect's structures."]}}